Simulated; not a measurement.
{"formula": "RbSbTeO6", "space_group": "P312", "property": "Mössbauer parameters", "of": {"nucleus": "121Sb"}, "method": {"name": "r²SCAN", "program": "dft", "known_error": "In our tests its isomer shifts missed 16 measured ones by 0.5 mm/s on average, and its quadrupole couplings missed 83 measured ones of various elements, three of them Sb's, by 10% in the median."}, "notes": ["The parameters are for atoms at rest. Velocities are for the γ ray of 37.13 keV. The coupling is eQVzz, for the ground level's tabulated quadrupole moment Q of −543 mb (Stone, IAEA, INDC(NDS)-0833, 2021).", "The isomer shift is against InSb, from the density at the nucleus by a straight line that is fitted to the measured shifts of 16 sites. In our tests that line put InSb itself at +0.47 mm/s, and not at zero. How well it ranks similar crystals hasn't been tested.", "Spin–orbit coupling is left out, which can move the gradients at and beside Sb and Te. In our tests it moved some heavy elements' by next to nothing, and Bi's in Bi₂Se₃ by over half.", "The remaining notes are on the crystal's structure and ground state.", "The gap in r²SCAN is typically 20 to 30% too narrow, by our tests."], "values": {"sites": {"Sb": {"isomer_shift_mm_per_s": 7.79, "quadrupole_coupling_mm_per_s": -2.07, "Vzz_1e21_V_per_m2": 4.73, "asymmetry": 0, "Vzz_axis": "along c"}}}, "structure": {"cell": {"a": 5.255, "c": 6.38}, "sites": [["Rb", "1a", 0, 0, 0], ["Sb", "1d", "1/3", "2/3", 0.5], ["Te", "1f", "2/3", "1/3", 0.5], ["O", "6l", 0.3887, 0.0083, 0.6728]], "relaxed_in": "r²SCAN", "starting_structure": "a calculated one from the Alexandria database"}, "ground_state": {"method": "r²SCAN", "program": "dft", "energy_above_hull_meV_per_atom": 24, "magnetic_order": "none"}, "notes_on_the_results": {"notes": ["By Löwdin's projections, Sb's valence shell holds 1.00 s and 1.75 p electrons, of which the p orbital along the axis of Vzz holds 0.57 electrons, and the two across it 0.59 each on average. These counts move charge from anions to cations, so they compare only between sites with like neighbours, and to about 0.03 electron. In our tests an imbalance of under 0.2 electron followed the gradient poorly. In a few test crystals an s electron was worth about −19 mm/s of shift, and a p electron +1.", "The remaining notes are on the crystal's structure and ground state.", "The crystal lies 24 meV per atom above another structure of this formula, one from our own calculations in space group Imma."]}, "run_times": {"this_property": ["r²SCAN single point with electric field gradients (9 atoms, 294 k-points): 16 s on 4 vCPUs (Intel Xeon).", "r²SCAN single point (9 atoms, 294 k-points): 29 s on 4 vCPUs (Intel Xeon).", "Together these used 3.0 vCPU-minutes."]}}